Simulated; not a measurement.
{"material": "amorphous Fe₇₆B₁₆Co₈", "nominal_atomic_percent": {"B": 16.0, "Co": 8.0, "Fe": 76.0}, "how_its_cells_were_made": "The learned potential PET-OMat-S 1.0 cooled 4 melts of about 100 atoms (starting temperature 2500 to 3000 K) at 70 to 83 K/ps, with its pressure corrected to DFT's, to 45% of their starting temperature, and then to 300 K in a few ps. VASP, in r²SCAN at one k-point, with collinear spin from a ferromagnetic start, then relaxed each glass's atoms and volume at 0 K. So fast a quench leaves more disorder than a real glass has, and the composition may really crystallise or unmix.", "cell": "Number 1 of 4. One cell's values scatter about the glass's.", "atoms_in_the_cell": {"B": 16, "Co": 8, "Fe": 76}, "structure": {"method": "A learned potential's quench, relaxed in r²SCAN by VASP.", "cubic_cell_side_angstrom": 10.276, "positions_angstrom": {"B": [[7.55, 9.07, 7.58], [3.73, 0.82, 6.78], [2.23, 6.09, 2.45], [6.47, 2.62, 5.81], [6.8, 8.09, 0.57], [9.23, 6.73, 2.25], [9.96, 3.67, 1.4], [6.64, 5.24, 7.31], [9.59, 5.9, 9.34], [2.34, 1.67, 0.13], [1.3, 3.33, 6.59], [5.28, 5.2, 4.28], [3.85, 3.94, 7.95], [1.87, 6.13, 5.31], [7.42, 3.57, 9.78], [4.84, 4.4, 2.79]], "Co": [[1.37, 9.28, 8.26], [6.47, 7.8, 8.75], [6.19, 7.16, 4.34], [1.02, 0.16, 3.22], [2.65, 4.9, 6.67], [3.03, 4.86, 4.11], [7.53, 5.63, 9.05], [7.05, 9.62, 4.03]], "Fe": [[8.1, 8.56, 2.16], [3.44, 4.75, 1.37], [7.17, 1.68, 3.8], [6.92, 4.08, 3.12], [3.23, 2.67, 6.02], [10.26, 6.94, 5.94], [1.56, 1.0, 6.79], [5.5, 8.57, 2.16], [4.9, 2.92, 4.34], [5.38, 2.52, 1.9], [8.47, 6.68, 4.37], [6.13, 1.77, 9.68], [2.24, 7.88, 4.21], [7.13, 4.89, 5.33], [5.06, 4.38, 6.28], [0.37, 4.54, 5.27], [1.33, 4.01, 2.72], [7.03, 6.44, 2.07], [5.34, 0.73, 5.52], [6.74, 0.37, 1.44], [1.03, 7.39, 9.6], [8.95, 5.1, 7.13], [5.17, 6.63, 0.14], [2.99, 5.48, 9.32], [5.93, 8.64, 6.22], [9.02, 0.34, 2.36], [9.88, 9.61, 0.03], [0.6, 5.69, 0.98], [3.44, 9.09, 6.59], [3.47, 8.16, 8.96], [2.65, 1.9, 2.37], [9.14, 4.76, 3.06], [8.57, 1.55, 9.49], [0.71, 8.13, 1.83], [4.49, 8.83, 4.34], [4.36, 6.55, 2.84], [5.98, 4.48, 0.85], [3.1, 9.37, 2.42], [9.5, 10.19, 7.67], [9.55, 0.73, 5.09], [9.36, 7.7, 8.12], [0.84, 9.18, 5.91], [8.81, 7.4, 0.25], [4.08, 6.64, 5.47], [7.42, 3.28, 7.64], [1.57, 3.57, 0.25], [8.44, 5.04, 0.82], [5.09, 2.24, 7.51], [0.82, 5.18, 8.15], [0.73, 1.23, 9.14], [9.67, 2.48, 3.21], [2.17, 2.94, 8.36], [8.58, 3.04, 5.3], [2.04, 7.15, 7.22], [5.57, 4.37, 8.88], [7.62, 9.69, 9.55], [5.13, 9.26, 10.21], [7.49, 0.89, 6.72], [4.13, 0.77, 0.88], [1.26, 2.37, 4.67], [0.6, 6.28, 3.58], [2.94, 7.33, 0.93], [9.83, 2.46, 7.25], [9.59, 3.7, 9.48], [8.48, 8.89, 5.76], [7.48, 6.97, 6.69], [3.96, 2.96, 9.98], [4.76, 6.47, 7.74], [5.49, 10.1, 8.0], [9.84, 8.63, 3.84], [4.93, 0.61, 3.17], [0.35, 1.7, 1.12], [2.03, 9.76, 0.31], [3.32, 0.63, 8.8], [8.01, 2.66, 1.36], [2.94, 0.45, 4.67]]}}, "density": {"method": "The volume that VASP's r²SCAN gave after the learned potential's quench.", "known_error": "Against 31 measured amorphous metals it was 3% high on average, and its root-mean-square error in a change was 9%.", "g_per_cm3": 7.48}}